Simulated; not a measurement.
{"title": "A matched pair for the selective deposition of Ru: RuCp₂, with BuSH as the inhibitor, on Ru(0001) and on SiOCH", "precursor": "RuCp₂ [bis(cyclopentadienyl)ruthenium]", "inhibitor": "BuSH [butanethiol]", "co-reactant": "H₂ [hydrogen]", "series": ["Selective deposition: each precursor, after BuSH [butanethiol], on two surfaces. The first is bare Ru(0001), and the second is methylated amorphous SiO₂ (a model of SiOCH), with 2.8 Si–CH₃ and 1.4 OH per nm²", "Selective deposition: RuCp₂ [bis(cyclopentadienyl)ruthenium], after each inhibitor, on two surfaces. The first is bare Ru(0001), and the second is methylated amorphous SiO₂ (a model of SiOCH), with 2.8 Si–CH₃ and 1.4 OH per nm²"], "method": "Plane-wave PAW DFT, on periodic slabs. Learned potentials quenched any glass and proposed the poses and paths, and r²SCAN+rVV10 refined the lowest, so it gives the structures, bond lengths and charges. The other functionals' energies are single points on those structures, with hybrids only where the slab has a gap. A lower pose or path may exist, and only a few sorts of first reaction were searched. On a layer those were up to three sorts at what is left of the surface, and one attack on the inhibitor.", "known_errors": "Such calculations failed our test of whether they predict a measured selectivity. A kinetic rule, which we fixed beforehand, turned their energies into a call of growth on one surface, on the other, or with no selectivity. It was right for 22 of 50 published cases (44%), where always saying “no selectivity” is right for 25. Of the 25 selective cases it got 6 and had 3 backwards, and it called 9 of the other 25 selective. Where all the functionals agreed it was right for 19 of 38. On 24 further cases it got 11, as does that same guess. This tests the slabs, the energies and that rule together, and says nothing of any one energy's accuracy. The simpler comparisons of rates that are given here weren't tested themselves, and neither they nor the methods' agreement should be read as a forecast of whether or where a film grows. Each surface is one small, ideal patch, which is taken to stay as it is. A rate is that of the most reactive site that was found, however scarce, so a face with few such sites can seem as reactive as one with many. Steps, grain boundaries, dirt, later reactions, the precursor's decomposition in the gas and the growth of nuclei are left out, so a ratio of first steps' rates isn't a film's selectivity. This method's transition states missed our check against measurements: r²SCAN+rVV10 put 18 of 19, mostly of small molecules on silicon and metals, lower against the gas than experiments do, and was off by 0.38 eV on average (76% of their mean size, or 3.7 decades in a rate at 250 °C), and rev-vdW-DF2 by 0.30 eV (59%). A second check judged r²SCAN+rVV10's mean errors by pass marks that we fixed beforehand. Its measurements are mostly of small molecules, and its desorptions mostly of weakly bound ones, near 200 K. The 55 free-energy barriers to desorption from metals were 22% off, mostly too high, which passes, but is no better than guessing one value for all (rev-vdW-DF2 was 30% off, mostly too low, and misses). Without Au and Ag r²SCAN+rVV10's error is 32%, which would miss. The 31 on bare oxides and graphite were 18% off, which passes (rev-vdW-DF2 was 29% off, and misses). The 20 prefactors of desorption were 1.5 decades off, mostly too high, which only just passes, but is no better than guessing one value for all. The 16 free-energy barriers to a first reaction on metals were 26% off, mostly too low, which misses (rev-vdW-DF2 was 26% off, mostly too low, and misses). The 14 free-energy barriers to a layer's decomposition on metals were 51% off, mostly too high, which misses, and is no better than guessing one value for all (rev-vdW-DF2 was 50% off, and misses). The worst was four times too high, in a perfect layer that left its fragments no free site, and 3 more layers gave no value. The 10 chances that a precursor reacts at a collision were 4.2 decades off, too high in 8, which misses, and is no better than guessing one value for all (rev-vdW-DF2 was 4.0 decades off, too high in 8, and misses). About half of those references are our estimates from the dose that saturates a face, whereas the calculation is for its best site. The 12 chances that H₂ or CH₄ reacts at a collision with a metal were 1.6 decades off, too high in 12, which passes (rev-vdW-DF2 was 1.0 decades off, too high in 10, and passes). The 43 full layers' densities were 27% off, which misses. On metals the outcome was right for 42 of 43 molecules that react on heating, and 18 of 27 that leave whole, which misses. Another 5 of its slowest cases hadn't ended. No rate was checked for a precursor of Mo, Ru or Hf, on a native oxide, or for any precursor on a layer. The SiOCH slab may not be in its lowest form. ", "definitions": "Energies are electronic ones, in eV, with no zero-point term. A binding energy, a top and a reaction energy count from the surface and the molecule apart, and are negative where they lie lower. A reaction's top is its highest saddle, or what stands in for one, and its products may lie higher still. Its barrier is that top above the whole molecule's bound state, as it's given. No barrier was searched between that state and the gas or a path's start, so the desorption barrier is taken as the binding's size. A reaction's values are those of the site where its path was followed, and its product may lie lower at another. A table of the fastest reaction's rates takes each method's own fastest at each temperature. But on a layer each reaction's way in from the gas was followed too, and gives the top where it's the harder step. A layer's loss counts from the intact layer, with any co-reactant apart. It's that of one of the better-held molecules, so a weaker one may go sooner, and the last ones later. A method that has no value for it is given r²SCAN+rVV10's in the fates. Those and the uptakes are a freshly dosed layer's, before any co-reactant. A star marks what is bound to the surface, and ·H a molecule or ligand that has taken up a hydrogen.", "rates": {"about": "Rates are by transition-state theory, from each named method's energies on r²SCAN+rVV10's structures, with a value for each temperature. The spread is the range of the methods' logarithms. rev-vdW-DF2 and optB88-vdW are close kin, so their agreement shows little. Gases are ideal, with their translation, rigid rotation, symmetry number and spin. Calculated vibrations are r²SCAN+rVV10's harmonic ones, of the whole molecule and of the surface's light atoms that it engages. A small imaginary one counts as real, and any under 50 cm⁻¹ is raised to that. Estimated vibrations come from a rule of ours, which turns a gas's rigid motions into soft vibrations and is fitted to calculated ones, so their prefactors are only typical ones. On 919 calculated states, most of them outside that fit, it misses the free energy's thermal part by 12% on average (about 13-fold in a rate at 280 °C), and by far more with bulky ligands, so it's shifted to match a like calculated state where there is one. For a bulky precursor that is bonded or reacting on an insulator's layer, that shift instead comes from fits of ours to how tightly its structure is held, made on about 4,000 calculated states. With each face left out in turn, they miss those states' thermal part by 5% on average (about threefold in a rate at 250 °C). They're less sure in the most crowded states, and at a top that is no saddle. On a conductor's layer the same fits are used, and are less sure, since they were made on insulators. They're corrected there by half of their mean miss on the clean face, for that precursor or else for others. Every site is taken to cover 0.2 nm², to match the calculated one, to ignore its neighbours and to trap each molecule that strikes it while it's empty. Desorption follows from that by detailed balance. “At once” marks a constant over kT/h, about 10¹³ s⁻¹, where this theory fails and no spread is given. A reaction's rate is how fast an unreacted site is converted for good, if that were its only reaction. A product can fall back until its by-product leaves, or until a further step uses it up, which is assumed to take a second. Only the time that a site spends unreacted is counted, so a rate can exceed that step's. A layer's group that leaves as a molecule counts as lost only once it's in the gas. An H atom that splits off an arriving molecule on a metal is assumed not to return. The rate includes the wait for a molecule, so it can't exceed the collisions, and methods that all reach that limit may still differ on the barrier. Tunnelling, other conformers and a weakly bound molecule's free gliding are left out, so the spread isn't the whole error. These are single steps on an ideal face, and not rates of growth.", "celsius": [150, 250, 350], "pressures_Pa": {"precursor": 10, "inhibitor": 100, "co-reactant": 100}}, "surfaces": {"Ru(0001)": {"is": "bare Ru(0001)", "work_function_eV": {"r²SCAN+rVV10": 5.15}}, "SiOCH": {"is": "methylated amorphous SiO₂ (a model of SiOCH), with 2.8 Si–CH₃ and 1.4 OH per nm²", "note": "This is one patch of 1.5 nm² of one glass, whose sites differ from each other and from other patches'. It has strained small rings, and hollows about 5 Å deep. Its methyls are all on top, where a real low-k film also has them inside, and often pores.", "slab's_band_edges_from_the_vacuum_eV": {"r²SCAN+rVV10": {"highest_filled": -7.73, "lowest_empty": -1.43}, "HSE06-D3(BJ)": {"highest_filled": -8.57, "lowest_empty": -1.24}}}}, "precursor_on_the_clean_surfaces": {"Ru(0001)": {"cell": "1.01 nm², 64 atoms before the gas, 3×3 k-points and 510 eV", "doubts": ["Some of these results are doubtful; see the notes after them."], "whole_molecule": {"shortest_distances_Å": {"its Ru to the face's Ru": 2.47, "its C to the face's Ru": 2.13}, "its_most_stretched_bond": "Ru–C, by 111%", "bader_charge_of_the_bound_molecule_e": -0.47, "binding_energy_eV": {"r²SCAN+rVV10": -2.71, "rev-vdW-DF2": -2.33, "optB88-vdW": -2.21, "spread": "0.50 eV (18%)"}, "vibrations": "calculated"}, "fastest_reaction_by_r²SCAN+rVV10_at_250_C": {"equation": "RuCp₂ → C₁₀H₉Ru* + H*, by C–H scission", "doubts": ["Some of these results are doubtful; see the notes after them."], "sort": "scission of one of its C–H bonds", "lengths_at_its_top_Å": {"C–H, parting": 1.55}, "bader_charge_of_the_gas's_atoms_at_its_end_e": -0.76, "vibrations": "calculated", "log10_prefactor_per_second_at_250_C": 12.5, "notes_on_the_results": {"doubts": ["By r²SCAN+rVV10 at 250 °C its H could return within a second, so its rate holds only if that H is carried off."]}}, "notes_on_the_results": {"doubts": ["The bound molecule comes within 2.9 Å of its periodic image, so its energy includes that contact.", "The bound molecule has a bond far longer than in the gas (Ru–C, by 111%), so it's only loosely called whole. Its binding, and the barriers that count from it, are those of a molecule that has already opened or partly come apart."]}}}, "inhibitor_on_the_clean_surfaces": {"Ru(0001)": {"cell": "1.01 nm², 64 atoms before the gas, 3×3 k-points and 510 eV", "whole_molecule": {"shortest_distances_Å": {"its S to the face's Ru": 2.3}, "bader_charge_of_the_bound_molecule_e": -0.01, "binding_energy_eV": {"r²SCAN+rVV10": -2.08, "rev-vdW-DF2": -1.77, "optB88-vdW": -1.71, "spread": "0.37 eV (18%)"}, "vibrations": "calculated", "desorption": {"log10_prefactor_per_second_at_250_C": 18.3, "log10_rate_constant_per_second": {"r²SCAN+rVV10": [-5.8, -1.2, 1.9], "rev-vdW-DF2": [-2.1, 1.8, 4.5], "optB88-vdW": [-1.4, 2.4, 4.9], "spread": [4.4, 3.6, 3.0]}}}, "fastest_reaction_by_r²SCAN+rVV10_at_250_C": {"equation": "BuSH → SBu* + H*, by S–H scission", "sort": "scission of its S–H bond", "lengths_at_its_top_Å": {"S–H, parting": 1.4}, "bader_charge_of_the_gas's_atoms_at_its_end_e": -0.54, "reaction_energy_eV": {"r²SCAN+rVV10": -3.55, "rev-vdW-DF2": -3.14, "optB88-vdW": -3.02, "spread": "0.53 eV (15%)"}, "vibrations": "calculated", "log10_prefactor_per_second_at_250_C": 12.3}, "other_reactions": [{"equation": "BuSH → C₄H₉S* + H*, by C–H scission", "doubts": ["Some of these results are doubtful; see the notes after them."], "r²SCAN+rVV10": {"reaction_energy_eV": -2.51}, "notes_on_the_results": {"doubts": ["Its reaction energy is that of a lower form of the product, to which no way was calculated."]}}]}, "SiOCH": {"whole_molecule": {"shortest_distances_Å": {"its S to the face's H": 2.22, "its H to the face's O": 2.27}, "bader_charge_of_the_bound_molecule_e": 0.06, "binding_energy_eV": {"r²SCAN+rVV10": -0.76, "rev-vdW-DF2": -0.75, "optB88-vdW": -0.96, "HSE06-D3(BJ)": -0.87, "ωB97M-V": -0.77, "spread": "0.21 eV (28%)"}, "vibrations": "calculated", "desorption": {"log10_prefactor_per_second_at_250_C": 16.9, "log10_rate_constant_per_second": {"r²SCAN+rVV10": [9.3, 10.8, 11.7], "rev-vdW-DF2": [9.4, 10.8, 11.8], "optB88-vdW": [6.8, 8.8, 10.1], "HSE06-D3(BJ)": [7.9, 9.6, 10.8], "ωB97M-V": [9.1, 10.6, 11.6], "spread": [2.6, 2.0, 1.7]}}}, "fastest_reaction_by_r²SCAN+rVV10_at_250_C": {"equation": "OH* + BuSH → SBu* + H₂O", "sort": "condensation of its S–H with the face's O–H group", "lengths_at_its_top_Å": {"S–H, parting": 1.76, "Si–O, parting": 1.8, "H–O, forming": 1.11, "Si–S, forming": 2.4}, "reaction_energy_with_the_by_product_in_the_gas_eV": {"r²SCAN+rVV10": 0.29, "rev-vdW-DF2": 0.25, "optB88-vdW": 0.14, "HSE06-D3(BJ)": 0.13, "ωB97M-V": 0.24, "spread": "0.16 eV (55%)"}, "desorption_barrier_of_the_by_product_eV": {"r²SCAN+rVV10": 0.32, "rev-vdW-DF2": 0.26, "optB88-vdW": 0.31, "HSE06-D3(BJ)": 0.26, "ωB97M-V": 0.28, "spread": "0.06 eV (19%)"}, "vibrations": "calculated and estimated", "log10_prefactor_per_second_at_250_C": 11.5}, "other_reactions": [{"equation": "BuSH → SBu* + H*, by S–H scission, opening one of the face's Si–O bonds", "r²SCAN+rVV10": {"reaction_energy_eV": -0.4}, "notes_on_the_results": {"doubts": ["At 250 °C its product mostly falls back."]}}]}}, "inhibitor_layers": {"Ru(0001)": {"form": "a layer of C₄H₉S from BuSH, held by S–Ru bonds (BuSH → C₄H₉S* + ½ H₂)", "molecules_in_the_cell": 9, "molecules_per_nm2": 5.7, "height_Å": 7.7, "bonds_to_the_face": {"S–Ru": {"for_each_molecule": 2.8, "mean_Å": 2.37}}, "share_of_the_face_hidden_from_above": 0.99, "widest_opening_from_above_Å": 0.2, "widest_opening_with_one_missing_Å": 2.3, "energy_of_adding_the_first_eV": {"r²SCAN+rVV10": -2.93, "rev-vdW-DF2": -2.64, "optB88-vdW": -2.6, "spread": "0.33 eV (11%)"}, "loss_by_heat": {"equation": "C₄H₉S* → C₄H₉* + S*", "doubts": ["Some of these results are doubtful; see the notes after them."], "reaction_energy_eV": {"r²SCAN+rVV10": 0.16, "rev-vdW-DF2": 0.11, "optB88-vdW": 0.09, "spread": "0.07 eV (44%)"}, "vibrations": "calculated and estimated", "log10_rate_of_crossing_its_top_per_molecule_per_second": {"r²SCAN+rVV10": [4.7, 6.3, 7.4], "rev-vdW-DF2": [5.4, 6.8, 7.8], "optB88-vdW": [5.0, 6.5, 7.6], "spread": [0.7, 0.5, 0.4]}, "notes_on_the_results": {"doubts": ["By r²SCAN+rVV10 at 250 °C its product mostly falls back, so its rate of crossing is an upper limit on its decomposing by this path.", "In C₄H₉S* → C₄H₉* + S* nothing was followed to the gas. Its products were reached by no joined path, and may still lie far above their lowest places. So the molecule may decompose nearly as fast as it crosses that top.", "Its reaction energy is that of a lower form of the product, to which no way was calculated.", "The layer is crowded, in that its weakest molecule gains 1.0 eV less than a lone one in r²SCAN+rVV10. Any one molecule's loss can relieve that, so a fast loss may only thin the layer.", "Some states of C₄H₉S* → C₄H₈ + SH* were found at another of the layer's molecules than its first path, so the atoms that are listed for those may be a bystander's."]}}, "loss_by_H₂": {"equation": "C₄H₉S* + H₂ → BuSH + H*", "doubts": ["Some of these results are doubtful; see the notes after them."], "note": "In r²SCAN+rVV10 its top is crossed far faster than this, and the rate is set by the escape of what leaves.", "reaction_energy_with_the_by_product_adsorbed_eV": {"r²SCAN+rVV10": 0.46, "rev-vdW-DF2": 0.58, "optB88-vdW": 0.65, "spread": "0.19 eV (41%)"}, "reaction_energy_with_the_by_product_in_the_gas_eV": {"r²SCAN+rVV10": 1.57, "rev-vdW-DF2": 1.49, "optB88-vdW": 1.74, "spread": "0.25 eV (16%)"}, "vibrations": "calculated", "log10_rate_per_molecule_per_second": {"r²SCAN+rVV10": [-9.5, -5.2, -2.9], "rev-vdW-DF2": [-7.8, -4.5, -2.4], "optB88-vdW": [-10.8, -6.9, -4.3], "spread": [3.0, 2.4, 1.9]}, "notes_on_the_results": {"doubts": ["Another proposed path, which might be lower, came to nothing in DFT.", "A stretch of its way has no located saddle, and a higher one may lie there.", "Its saddle is very loose, or another motion's.", "This is of H₂'s binding. No bound state of the whole molecule was found.", "The layer is crowded, in that its weakest molecule gains 1.0 eV less than a lone one in r²SCAN+rVV10. Any one molecule's loss can relieve that, so a fast loss may only thin the layer."]}}}, "SiOCH": {"no_layer": "No layer was built, since by r²SCAN+rVV10 the whole molecule leaves within a second even at 100 °C, and no reaction that was found would leave a lasting product within an hour at 1 kPa and up to 400 °C."}}, "precursor_on_a_full_layer": {"Ru(0001)": {"note": "These take the layer as given, though r²SCAN+rVV10 doesn't show it to stay at 150 or 250 or 350 °C.", "whole_molecule": {"shortest_distances_Å": {"its Ru to an inhibitor's H": 3.05}, "height_of_its_Ru_above_the_undisturbed_layer's_highest_heavy_atom_Å": 3.0, "bader_charge_of_the_bound_molecule_e": 0.02, "binding_energy_eV": {"r²SCAN+rVV10": -0.52, "rev-vdW-DF2": -0.52, "optB88-vdW": -0.76, "spread": "0.24 eV (46%)"}, "vibrations": "estimated", "desorption": {"log10_prefactor_per_second_at_250_C": 16.3, "log10_rate_constant_per_second": {"r²SCAN+rVV10": [11.5, 12.4, 13.0], "rev-vdW-DF2": [11.4, 12.4, 13.0], "optB88-vdW": [8.6, 10.1, 11.1], "spread": [2.9, 2.3, 1.9]}}}}}, "precursor_on_a_layer_with_one_molecule_missing": {"Ru(0001)": {"note": "These take the layer as given, though r²SCAN+rVV10 doesn't show it to stay at 150 or 250 or 350 °C.", "whole_molecule": {"shortest_distances_Å": {"its H to an inhibitor's H": 2.22}, "height_of_its_Ru_above_the_undisturbed_layer's_highest_heavy_atom_Å": 1.7, "bader_charge_of_the_bound_molecule_e": 0.01, "binding_energy_eV": {"r²SCAN+rVV10": -0.58, "rev-vdW-DF2": -0.43, "optB88-vdW": -0.67, "spread": "0.24 eV (41%)"}, "vibrations": "estimated", "desorption": {"log10_prefactor_per_second_at_250_C": 16.3, "log10_rate_constant_per_second": {"r²SCAN+rVV10": [10.8, 11.8, 12.5], "rev-vdW-DF2": [12.5, "at once", "at once"], "optB88-vdW": [9.6, 10.9, 11.8], "spread": [2.9, null, null]}}}, "fastest_reaction_by_r²SCAN+rVV10_at_250_C": {"equation": "RuCp₂ → C₁₀H₉Ru* + H*, by C–H scission", "doubts": ["Some of these results are doubtful; see the notes after them."], "sort": "scission of one of its C–H bonds", "lengths_at_its_top_Å": {"C–H, parting": 1.62}, "reaction_energy_eV": {"r²SCAN+rVV10": 0.13, "rev-vdW-DF2": 0.55, "optB88-vdW": 0.37, "spread": "0.42 eV (323%)"}, "vibrations": "estimated", "log10_prefactor_per_second_at_250_C": 10.9, "notes_on_the_results": {"doubts": ["By r²SCAN+rVV10 at 250 °C its H could return within a second, so its rate holds only if that H is carried off.", "Its saddle wasn't followed down to the reactants and the products."]}}}}, "comparison": {"about": "These are calculated steps on ideal slabs, and no forecast of whether or where a film grows, even where the methods agree. A rule that we built on such steps called 22 of 50 published cases of selective deposition rightly (44%), where always saying “no selectivity” gets 25. What follows comes from the same states as the rates above. The precursor's uptake is how often an empty site gains it for at least a second. Where the bound molecule stays that long, every collision is assumed to count, less any that a calculated saddle before that state turns back. Otherwise it's the collisions times the chance of its likeliest reaction that leaves its central atom there. It has a range where a product can fall back or carry that atom off, or where the whole molecule, if it ignored its neighbours, would fill most sites but leaves within a second, as the further step that uses that state up takes a second or no time. Where r²SCAN+rVV10 has a by-product leave within that second, its calculated exit is the further step, and gives no range. By our own criterion the inhibitor stays where a lone molecule takes the layer's form within 100 s at 100 Pa, and then can't return to the gas within a second. A form that loses an H to a metal, or an acidic one to a bare metallic nitride's N or a metal's adsorbed O (whose hop to the metal is assumed), stays instead unless it's over 0.2 eV uphill in free energy, with that H adsorbed or gone as H₂ at 0.1 Pa, and always where we lack the H's energy. The layer is then taken to be complete, unless heat removes one of its molecules, or takes one over the top of a scission on a metal (other than a β hydrogen's), within a second, which may only thin it, and the precursor then has no rate. Nor has it where a form that wouldn't last crosses such a top, or loses one of two fragments other than H, sooner than it returns to the gas. Otherwise, where no form stays the surface is taken to be clean, though a few molecules may still break there, and where only another form does, whose layer wasn't calculated, the precursor has no rate. A layer is full by our own cut-off on what a further molecule gains, and a missing molecule's site is as it was before the inhibitor came. Further bonds, cross-links and reactions of a molecule's leftover ligands are left out, and only a few sorts of loss were searched. A form that has given off a by-product is assumed not to return, though on a hydroxylated oxide it might, by taking a neighbouring OH's proton.", "the_inhibitor's_fate": {"Ru(0001)": {"r²SCAN+rVV10": ["thins or decomposes", "thins or decomposes", "thins or decomposes"], "rev-vdW-DF2": ["thins or decomposes", "thins or decomposes", "thins or decomposes"], "optB88-vdW": ["thins or decomposes", "thins or decomposes", "thins or decomposes"]}, "SiOCH": {"r²SCAN+rVV10": ["reacts too slowly to stay", "reacts too slowly to stay", "reacts too slowly to stay"], "rev-vdW-DF2": ["reacts too slowly to stay", "reacts too slowly to stay", "reacts too slowly to stay"], "optB88-vdW": ["reacts too slowly to stay", "reacts too slowly to stay", "reacts too slowly to stay"], "HSE06-D3(BJ)": ["reacts too slowly to stay", "reacts too slowly to stay", "reacts too slowly to stay"], "ωB97M-V": ["reacts too slowly to stay", "reacts too slowly to stay", "reacts too slowly to stay"]}}, "log10_of_the_precursor's_uptake_on_Ru(0001)_over_that_on_SiOCH": {"without the inhibitor": {"r²SCAN+rVV10": [23.9, 19.2, 16.1], "rev-vdW-DF2": [22.7, 18.3, 15.5], "optB88-vdW": [19.1, 15.3, 12.9], "spread": [4.8, 3.9, 3.2]}}, "at_250_C": {"the inhibitor": "By r²SCAN+rVV10, on Ru(0001) the inhibitor thins or decomposes, and on SiOCH it reacts too slowly to stay. On Ru(0001) heat breaks up a better-held molecule of the layer in very roughly 10^-6 s (C₄H₉S* → C₄H₉* + S*, +0.2 eV), though its fragments may rejoin. What that leaves can differ from the calculated gap.", "without the inhibitor": "By r²SCAN+rVV10, on Ru(0001) the precursor binds by 2.7 eV and stays, and is assumed to be taken up at every collision, which is an upper limit, as any barrier on its way in is left out. On Ru(0001) its bound state already has a bond far longer than in the gas, and so is partly reacted. On SiOCH the precursor is taken up by reacting (O–H* + RuCp₂ → O–Ru(C₅H₅)* + CpH), at under 10^-10 s⁻¹. On SiOCH that reaction may have an easier way than the one that is given, so the rate may be too low. Its calculated uptake is at least tenfold faster on Ru(0001) by all 3 methods."}}}